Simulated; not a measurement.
{"formula": "K4Si23", "space_group": "Pm-3n", "property": "the elastic constants, and the bulk, shear and Young's moduli, in HSE06", "method": {"name": "small strains in HSE06, starting from the crystal as relaxed in HSE06", "program": "dft", "run_in": "HSE06", "as_run": ["The DFT code strained the relaxed crystal in HSE06. Its stresses are corrected for a coarse k-mesh by runs of r²SCAN. r²SCAN has next to no gap there, so a second coarse mesh checks that correction."], "in_general": "The crystal is relaxed in HSE06, with D3 dispersion if its ground state is in HSE06+D3 or has layers, chains or molecules, and strained slightly along each independent direction, in its magnetic order. Each cell's atoms are relaxed on a coarse k-mesh, and r²SCAN's change of stress on a fine one corrects for that, except in magnetic, correlated or nearly gapless insulators. The moduli are Hill's means at 0 K. The DFT code relaxes the crystal and each strained cell's atoms, and gives the stresses. Our own scripts combine them and fit the constants.", "caveats": ["Those differ slightly, which adds to the error of any difference between the runs, and can by itself fail a check."]}, "structure": {"cell": {"a": 10.282}, "sites": [["K", "2a", 0, 0, 0], ["K", "6c", 0.25, 0, 0.5], ["Si", "6d", 0.25, 0.5, 0], ["Si", "16i", 0.1849, 0.1849, 0.1849], ["Si", "24k", 0, 0.1184, 0.3066]], "relaxed_in": "HSE06", "starting_structure": "a calculated one from the Materials Project"}, "values": {"bulk_modulus_in_HSE06_in_GPa": 81, "shear_modulus_in_HSE06_in_GPa": 59, "Young's_modulus_in_HSE06_in_GPa": 142}, "notes_on_the_results": {"notes": ["The DFT code strained the relaxed crystal in HSE06. Its stresses are corrected for a coarse k-mesh by runs of r²SCAN. r²SCAN has next to no gap there, so a second coarse mesh checks that correction.", "Elastic constants in GPa (atoms relaxed under strains of about 2%): C₁₁ = 149, C₁₂ = 47.4, C₄₄ = 65.0.", "A polycrystal, by Hill's mean: bulk modulus 81.3 GPa, shear modulus 58.9 GPa, Young's modulus 142 GPa, Poisson's ratio 0.21.", "With 8 k-points on the coarse mesh in place of 4, the bulk and shear moduli are 80.9 and 58.7 GPa, and single strains' stiffnesses move by up to 1%.", "Held at HSE06's lattice and not its own, and with its atoms relaxed, r²SCAN gives a bulk modulus of 81.6 GPa and a shear modulus of 58.5 GPa."], "on_the_method": {"caveats": ["With 8 k-points on the coarse mesh in place of 4, the bulk and shear moduli are 80.9 and 58.7 GPa, and single strains' stiffnesses move by up to 1%."]}}, "run_times": {"this_calculation": ["r²SCAN relaxation in a fixed cell for the elastic constants, 3 runs (54 atoms, 6×6×6 k-mesh): from 1.8 min (3 steps) to 6.5 min (6 steps) on 16 vCPUs (Intel Xeon), summing to 14 min.", "HSE06 relaxation in a fixed cell for the elastic constants, 2 runs (54 atoms, 4 k-points, 5 steps): 11 to 12 min each on 16 vCPUs (Intel Xeon).", "r²SCAN single point for the elastic constants, 4 runs (54 atoms): from 16 s (4 k-points) to 24 s (2×2×2 k-mesh) on 4 vCPUs (Intel Xeon), summing to 81 s.", "r²SCAN single point for the elastic constants, 2 runs (54 atoms, 6×6×6 k-mesh): 1.9 to 2.0 min each on 16 vCPUs (Intel Xeon).", "HSE06 single point for the elastic constants, 2 runs (54 atoms, 2×2×2 k-mesh): 2.8 to 4.5 min each on 32 vCPUs (AMD EPYC).", "Together these used 15 vCPU-hours."]}}